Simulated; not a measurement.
{"formula": "Ti3PtO", "space_group": "I4/mcm", "property": "Bader charges", "method": {"name": "r²SCAN, with Bader's analysis of the density", "program": "our DFT code", "known_error": "In our tests on over 100 crystals, our DFT code's and VASP's mean charges of an element differed by 0.01 e in the median, and by about 0.3 e at most, in perchlorates, where our DFT code's match a calculation with all the electrons."}, "notes": ["A Bader charge is not an oxidation state: in a salt it's usually smaller, and in an alloy it also counts how the atoms share the space.", "Our own script averages the atoms' charges, and gives any maximum of the density on a bond between two like atoms of a non-metal or metalloid to those atoms.", "Electrons between the atoms, as in an electride, count as an atom's unless the density has a maximum there.", "The values leave out spin–orbit coupling."], "caution": "The crystal's structure or ground state is in some doubt; see the notes after the results.", "structure": {"cell": {"a": 5.682, "c": 8.415}, "sites": [["Ti", "4a", 0, 0, 0.25], ["Ti", "8h", 0.2077, 0.7077, 0], ["Pt", "4b", 0, 0.5, 0.25], ["O", "4c", 0, 0, 0]], "relaxed_in": "r²SCAN", "starting_structure": "a calculated one, made by putting other elements into a structure from the Materials Project or the Crystallography Open Database and relaxing it with the learned potential PET-OMat"}, "values": {"mean_charges_e": {"Ti": 1.39, "Pt": -2.64, "O": -1.53}, "mean_basin_volumes_Å3": {"Ti": 10.1, "Pt": 28.1, "O": 9.5}}, "ground_state": {"method": "r²SCAN", "program": "our DFT code", "energy_above_hull_meV_per_atom": 0, "magnetic_order": "ferromagnetic"}, "notes_on_the_results": {"notes": ["The remaining notes are on the crystal's structure and ground state.", "DFT often gives a metal weak moments that the real one lacks, so this one's may not be real."]}, "run_times": {"this_property": ["Our DFT code, r²SCAN single point with Bader charges (10 atoms, 720 k-points, spin-polarised): 23 s on 16 vCPUs (AMD EPYC)."]}}